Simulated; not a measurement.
{"formula": "Sr2CrReO6", "space_group": "Fm-3m", "property": "orbital make-up of the electronic states", "method": {"name": "r²SCAN+U (U = 1 eV on Cr), with Löwdin's projections of the states", "program": "our DFT code", "known_error": "In our tests on eleven compounds of Cr to Ni, VASP's U, which acts on other orbitals than our DFT code's, gave the d states 1 to 9 points more of the valence edge, in one made the lowest empty state another band's, and moved the d states' centre up by up to 0.4 eV and the anion's p down by up to 0.6 in the five where those were compared, while another choice of orbitals often changes a share by 10 to 60% of itself."}, "notes": ["Our DFT code projects the states on free atoms' orbitals, made orthogonal by Löwdin's method, and our own script averages over energy, so counts and shares are approximate.", "A shell's centre is the mean energy of the middle 80% of its filled states, over all its element's atoms, and its marks are the means around their 10% and 90% points. Its count includes its share of the bonds, so a formally empty shell has one too.", "What a shell has below the lowest energy that is counted, as in the 2s bands of N, O and F, is left out, so its count can be short.", "Energies are from the Fermi level, and states are counted down to −12 eV. A shell may have gaps between its marks, so its centre is a mean and needn't be a level. Weight in a distant band can pull a mark far out, and the centre too.", "The U lowers the filled states of the shell that it acts on and raises the empty ones, so these figures depend on its size.", "Densities of states are of both spins, and are converged to about 5%, except beside narrow peaks and in dips. Those at the Fermi level are averaged over about 0.1 eV, so beside a steep edge they take in its tail.", "The rest of the states lies in shells that aren't named, such as most elements' outer s, or in no orbital, as between the atoms. Most metals' empty p shells aren't projected on, so their neighbours' counts and shares take in part of that weight.", "The empty d shell of Sr is projected on for the shares, and not for the counts.", "The d shell of Sr is wide enough to take in part of the neighbours' states, so its weight at the Fermi level can be too high.", "These states are calculated without spin–orbit coupling, which would split Re 5d.", "The remaining notes are on the crystal's structure and ground state.", "The magnetic orders were compared without spin–orbit coupling, which is strong on Re, and can change which is lowest.", "r²SCAN+U can choose the wrong magnetic order, or give one to a crystal that really has none."], "caution": "The crystal's structure or ground state is in some doubt; see the notes after the results.", "structure": {"cell": {"a": 7.818}, "sites": [["Sr", "8c", 0.25, 0.25, 0.25], ["Cr", "4a", 0, 0, 0], ["Re", "4b", 0.5, 0.5, 0.5], ["O", "24e", 0.2508, 0, 0]], "relaxed_in": "r²SCAN+U (U = 1 eV on Cr)", "starting_structure": "a calculated one from the Materials Cloud three-dimensional crystals database, as copied in the data set Massive Atomic Diversity"}, "values": {"filled_shells": {"Cr 3d": {"electrons_per_atom": 4.1, "centre_eV": -3.87, "lower_mark_eV": -7.0, "upper_mark_eV": -1.5}, "Re 5d": {"electrons_per_atom": 4.4, "centre_eV": -5.33, "lower_mark_eV": -7.7, "upper_mark_eV": -0.3}, "O 2p": {"electrons_per_atom": 5.1, "centre_eV": -4.95, "lower_mark_eV": -7.4, "upper_mark_eV": -2.8}}, "states_at_the_fermi_level_per_eV_per_atom": 0.26, "mean_states_per_eV_per_atom_in_ranges_from_the_fermi_level": {"−1.5 to 0 eV": 0.16, "−0.3 to 0 eV": 0.29, "0 to 0.3 eV": 0.22, "0 to 1.5 eV": 0.22}, "shares_at_the_fermi_level_percent": {"Re 5d": 56, "O 2p": 37, "Sr 4d": 3, "Cr 3d": 2, "the rest": 2}, "states_at_the_fermi_level_per_eV_per_atom_of_its_element": {"Sr 4d": 0.043, "Cr 3d": 0.042, "Re 5d": 1.45, "O 2p": 0.16}}, "ground_state": {"method": "r²SCAN+U", "program": "our DFT code", "energy_above_hull_meV_per_atom": 0, "magnetic_order": "ferrimagnetic"}, "notes_on_the_results": {"notes": ["Within 1.5 eV of the Fermi level the density of states, per eV and atom and averaged over about 0.1 eV, is highest (0.85) at +1.35 eV. Unaveraged, it is under 0.002, as in a gap or a very light band, from about +0.53 to +1.13 eV.", "The remaining notes are on the crystal's structure and ground state.", "The electrons with a U may settle in several states, and this is the lowest that a search found in this cell.", "The crystal comes out as a metal with its U, which suits insulators: a U favours moments, and an order of charges or orbitals that would open a gap can be missed."]}, "run_times": {"this_property": ["Our DFT code, r²SCAN+U single point with density of states, 2 runs (10 atoms, 8×8×8 k-mesh, 15×15×15 k-mesh for the density of states, spin-polarised): 16 to 19 s each on 16 vCPUs (AMD EPYC).", "Of these, the runs added for the analysis of the shells (methods run: r²SCAN+U) used 5.1 vCPU-minutes.", "Of these, the runs added for the analysis of the Fermi level (methods run: r²SCAN+U) used 4.3 vCPU-minutes.", "A calculation may also rest on runs that weren't added for it."]}}